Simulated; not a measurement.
{"material": "amorphous SiO₂/largely crystalline HfO₂ with an oxide layer of 50% Li and 50% Ta", "family": "dipole layers between amorphous silica and largely crystalline hafnia", "design": {"dopant": "Li", "codopant": "Ta", "share": 50}, "added_cations_1e14_per_cm2": {"Li": 3.63, "Ta": 3.63}, "method": "Learned potentials made this structure. NEP89 quenched the two films, and PET-MAD relaxed them, and then, with every mass set to 25 u, melted the middle of the stack at 5000 K, held it at 3200 K for 4.5 ps, cooled it to 1400 K in 9 ps and then to 100 K, and relaxed it. r²SCAN at 500 eV (PAW, Γ point, dipole correction) then relaxed it for up to 12 steps, towards 0.12 eV/Å. Atoms tagged 0 stayed where the potentials put them, and those tagged 2 moved as one body. The undoped stacks' and crystalline oxides' values were calculated beforehand in the DFT code, with the same PAW files. A threshold shift is the vacuum step of a blank, which is the same stack with a layer of HfO₂, less this stack's.", "check_against_measurements": "This method missed its check: for six elements, differences between mean shifts were 0.32 V off, where 0.25 was allowed and predicting no change gives 0.44. That supports a large change's direction, and not its size. The other quantities are unchecked. No measured shift was compared for Li.", "limits": "There is no silicon channel, gate metal or fixed charge, and the layer was put at the interface by hand. The potentials have no explicit long-range electrostatics. PET-MAD's energies favour large dipoles more than r²SCAN's do, so it probably exaggerates differences between layers. The slab's free faces can set its gap. The melt's height is fixed by an assumed volume for each oxide, which the added thickness mostly repeats.", "note": "This is one small glass. Its step scatters from glass to glass by 0.6 to 1.2 V, depending on the layer, so only the mean of many is a prediction. A state's shares are as the DFT code divides it among the atoms, and another division would give other shares.", "zero_of_the_shifts": "The blank only adds HfO₂ to HfO₂, which should shift nothing, yet its vacuum step lies 0.26 ± 0.05 V from that of the stack with no layer, for an unknown cause. So the zero of these shifts is unsure by about that much, and those from the blank were mostly more negative than the measured ones.", "threshold_shift_of_all_cells_V": {"mean": -0.584, "standard_error": 0.069, "cells": 128, "mean_from_the_stack_with_no_layer": -0.319}, "r2SCAN": {"vacuum_step_hafnia_less_silica_eV": -0.257, "slab_gap_eV": 4.063, "highest_filled_state_shares": {"O": 0.96, "Si": 0.0, "Hf": 0.04, "Li": 0.0, "Ta": 0.0}, "lowest_empty_state_shares": {"O": 0.41, "Si": 0.01, "Hf": 0.27, "Li": 0.03, "Ta": 0.29}, "threshold_shift_V": -1.388, "largest_force_left_eV_per_angstrom": 0.647, "dopants": {"Li": {"effective_coordination_number": 3.06, "oxygen_bond_angstrom": 1.975, "share_of_its_oxygens_on_Si": 0.86, "share_of_its_oxygens_on_Hf": 0.21}, "Ta": {"effective_coordination_number": 5.16, "oxygen_bond_angstrom": 1.946, "share_of_its_oxygens_on_Si": 0.55, "share_of_its_oxygens_on_Hf": 0.35}}, "Si_O_Si_bridges": 41, "oxygens_on_one_Si": 14, "O_O_bonds": 0}, "structure_from_the_learned_potentials": {"cell_angstrom": [10.5, 10.5, 29.0], "elements": "O O O O O O Si Si Si O O O Si O Si Si Si Si O O O O O Si O O O Si O O Si O O O Si O O O Si O O Si O O O O O Si Si O Si O O O O O Si O O Si O Si O Si Si Si O O Si O O O O Hf Hf O Hf Hf O O Hf O O O Hf O O O O O O O Hf O Hf O O O O O Hf Hf O O O Hf Hf Hf O Hf O Hf O O O Hf O Hf O O O O O Hf O O O O O Hf O O Hf O Hf O O O Hf O O Hf Hf O O O O O O Li Ta O Ta O Li Ta O O Li Li O O Ta O", "tags": "11001100000011010001100001110101101101101100000100001011100001010101011112222112122221212122212121222122211211112112121221211112221211111111221211111111111111111111", "positions_angstrom": [[1.538, 6.6, 11.604], [3.675, 5.304, 10.859], [2.245, 6.961, 6.232], [9.739, 0.756, 5.446], [0.905, 1.316, 11.376], [6.851, 9.777, 10.415], [4.377, 3.445, 7.014], [8.325, 4.834, 6.794], [2.793, 5.748, 7.161], [3.972, 4.904, 6.381], [1.731, 2.239, 9.084], [9.006, 8.667, 5.773], [8.125, 8.309, 14.598], [6.618, 8.181, 15.192], [6.05, 4.673, 9.022], [0.112, 10.069, 14.492], [5.438, 9.182, 6.85], [8.047, 7.608, 6.57], [8.058, 1.578, 7.216], [3.065, 2.805, 11.322], [4.356, 7.924, 10.578], [2.16, 9.079, 7.983], [0.265, 2.458, 7.022], [9.608, 6.411, 8.805], [4.755, 3.789, 8.574], [6.902, 3.913, 10.134], [2.77, 8.942, 12.244], [0.012, 10.454, 11.452], [3.973, 8.956, 6.174], [9.89, 5.639, 12.715], [6.451, 1.424, 7.094], [0.214, 9.601, 12.872], [3.963, 6.882, 13.143], [10.213, 9.863, 7.653], [0.303, 5.508, 11.426], [0.811, 4.034, 10.939], [1.187, 9.284, 5.575], [5.714, 6.185, 9.484], [3.742, 4.159, 12.023], [9.506, 5.06, 7.907], [9.668, 6.053, 10.345], [2.422, 7.398, 12.784], [5.422, 9.258, 8.493], [1.712, 4.614, 7.632], [3.032, 2.526, 6.9], [6.487, 8.022, 6.444], [5.645, 2.652, 6.382], [4.145, 6.496, 9.885], [9.346, 2.083, 6.356], [3.34, 6.514, 8.473], [2.411, 8.58, 6.447], [6.914, 4.845, 7.641], [6.466, 1.651, 11.46], [8.411, 7.38, 8.179], [0.419, 9.515, 10.14], [0.059, 1.17, 14.476], [1.57, 2.605, 10.674], [0.404, 7.352, 8.576], [8.251, 6.157, 5.857], [1.647, 2.975, 7.655], [6.047, 0.08, 6.29], [4.213, 9.223, 11.558], [5.942, 1.275, 8.627], [6.721, 3.25, 11.612], [10.173, 9.781, 6.032], [5.685, 10.47, 9.562], [8.738, 3.546, 5.872], [5.377, 9.632, 12.603], [0.667, 8.96, 8.597], [5.285, 3.734, 12.206], [4.299, 0.028, 10.49], [3.753, 9.48, 17.814], [7.322, 9.116, 17.988], [1.88, 4.334, 22.022], [8.878, 4.328, 22.028], [0.129, 0.193, 21.73], [0.134, 6.918, 23.123], [5.337, 4.977, 18.036], [6.45, 6.531, 18.35], [7.132, 5.443, 21.743], [7.497, 7.744, 19.457], [7.132, 0.194, 21.737], [5.383, 5.774, 23.554], [0.113, 2.915, 21.539], [3.63, 1.665, 23.123], [8.893, 9.462, 19.899], [1.879, 0.525, 23.54], [9.217, 9.418, 15.176], [5.377, 2.962, 23.508], [1.526, 7.32, 18.018], [1.889, 8.218, 23.486], [3.648, 8.167, 21.535], [0.125, 1.666, 23.122], [8.754, 4.147, 19.88], [3.638, 6.92, 23.123], [10.052, 4.057, 14.71], [8.884, 8.215, 23.5], [3.72, 6.23, 18.794], [1.884, 5.778, 23.546], [1.872, 2.964, 23.489], [5.384, 9.58, 22.019], [0.098, 8.427, 19.285], [8.88, 0.52, 23.548], [3.633, 0.194, 21.728], [5.388, 8.216, 23.498], [3.409, 3.876, 15.425], [3.507, 8.178, 19.334], [5.383, 4.329, 22.031], [0.411, 3.606, 17.542], [2.062, 7.684, 15.948], [3.557, 3.961, 17.526], [8.719, 0.151, 17.814], [5.375, 0.52, 23.546], [2.005, 2.442, 15.698], [9.049, 1.774, 16.493], [7.128, 1.666, 23.13], [2.145, 5.597, 16.068], [8.879, 9.579, 22.021], [8.896, 1.65, 19.16], [8.887, 5.772, 23.552], [3.638, 2.915, 21.542], [10.417, 9.741, 17.784], [3.636, 5.442, 21.738], [6.793, 2.254, 15.643], [6.579, 3.381, 17.568], [5.387, 8.919, 19.816], [1.38, 9.6, 15.39], [8.871, 2.963, 23.506], [7.126, 2.913, 21.545], [1.882, 9.584, 22.015], [1.511, 4.294, 19.825], [0.13, 5.44, 21.737], [2.069, 5.186, 18.087], [1.898, 9.19, 19.949], [10.318, 3.153, 19.436], [6.754, 0.669, 16.847], [6.672, 6.016, 13.577], [3.927, 7.925, 15.583], [5.583, 10.19, 18.171], [5.616, 4.188, 19.864], [0.128, 8.165, 21.537], [7.136, 6.92, 23.13], [7.006, 2.74, 19.446], [7.138, 8.164, 21.54], [7.925, 3.761, 12.522], [7.214, 0.976, 13.949], [8.871, 6.876, 14.663], [5.833, 1.168, 19.397], [9.272, 6.958, 19.18], [9.818, 7.643, 12.824], [0.071, 2.676, 15.746], [8.012, 8.772, 13.017], [8.379, 5.071, 13.918], [3.079, 4.357, 13.453], [4.524, 1.577, 11.667], [7.246, 10.482, 12.382], [1.471, 7.352, 14.057], [8.96, 0.378, 11.553], [2.483, 0.537, 16.023], [6.737, 8.008, 9.478], [7.595, 4.039, 15.222], [4.897, 2.564, 15.256], [5.266, 6.882, 14.608], [5.005, 5.44, 15.769]]}, "structure_after_r2SCAN": {"cell_angstrom": [10.5, 10.5, 29.0], "elements": "O O O O O O Si Si Si O O O Si O Si Si Si Si O O O O O Si O O O Si O O Si O O O Si O O O Si O O Si O O O O O Si Si O Si O O O O O Si O O Si O Si O Si Si Si O O Si O O O O Hf Hf O Hf Hf O O Hf O O O Hf O O O O O O O Hf O Hf O O O O O Hf Hf O O O Hf Hf Hf O Hf O Hf O O O Hf O Hf O O O O O Hf O O O O O Hf O O Hf O Hf O O O Hf O O Hf Hf O O O O O O Li Ta O Ta O Li Ta O O Li Li O O Ta O", "tags": "11001100000011010001100001110101101101101100000100001011100001010101011112222112122221212122212121222122211211112112121221211112221211111111221211111111111111111111", "positions_angstrom": [[1.373, 6.504, 11.78], [3.568, 5.267, 10.817], [2.245, 6.961, 6.232], [9.739, 0.756, 5.446], [0.741, 1.346, 11.314], [6.747, 9.717, 10.432], [4.377, 3.445, 7.014], [8.325, 4.834, 6.794], [2.793, 5.748, 7.161], [3.972, 4.904, 6.381], [1.731, 2.239, 9.084], [9.006, 8.667, 5.773], [8.042, 8.07, 14.417], [6.57, 7.945, 15.104], [6.05, 4.673, 9.022], [-0.026, 9.977, 14.448], [5.438, 9.182, 6.85], [8.047, 7.608, 6.57], [8.058, 1.578, 7.216], [2.944, 2.747, 11.344], [4.351, 7.881, 10.554], [2.16, 9.079, 7.983], [0.265, 2.458, 7.022], [9.608, 6.411, 8.805], [4.755, 3.789, 8.574], [6.883, 3.838, 10.082], [2.632, 8.868, 12.112], [-0.062, 10.436, 11.448], [3.973, 8.956, 6.174], [9.8, 5.203, 12.732], [6.451, 1.424, 7.094], [0.291, 9.709, 12.857], [3.847, 6.846, 13.09], [10.213, 9.863, 7.653], [0.162, 5.431, 11.437], [0.754, 4.045, 10.798], [1.187, 9.284, 5.575], [5.698, 6.153, 9.526], [3.633, 4.108, 11.976], [9.506, 5.06, 7.907], [9.594, 6.052, 10.349], [2.314, 7.405, 12.805], [5.422, 9.258, 8.493], [1.712, 4.614, 7.632], [3.032, 2.526, 6.9], [6.487, 8.022, 6.444], [5.645, 2.652, 6.382], [4.12, 6.454, 9.893], [9.346, 2.083, 6.356], [3.34, 6.514, 8.473], [2.411, 8.58, 6.447], [6.914, 4.845, 7.641], [6.279, 1.518, 11.319], [8.411, 7.38, 8.179], [0.368, 9.528, 10.115], [-0.301, 1.068, 14.555], [1.475, 2.597, 10.652], [0.404, 7.352, 8.576], [8.251, 6.157, 5.857], [1.647, 2.975, 7.655], [6.047, 0.08, 6.29], [4.082, 9.192, 11.477], [5.942, 1.275, 8.627], [6.576, 3.102, 11.506], [10.173, 9.781, 6.032], [5.627, 10.493, 9.581], [8.738, 3.546, 5.872], [5.166, 9.686, 12.558], [0.667, 8.96, 8.597], [5.175, 3.671, 12.112], [4.172, -0.019, 10.398], [3.148, 9.126, 17.656], [6.8, 8.929, 17.955], [1.332, 4.191, 22.003], [8.329, 4.185, 22.009], [-0.42, 0.05, 21.712], [-0.415, 6.774, 23.105], [4.898, 4.813, 18.036], [5.972, 6.386, 18.328], [6.583, 5.3, 21.725], [7.001, 7.597, 19.442], [6.583, 0.051, 21.718], [4.834, 5.631, 23.536], [-0.436, 2.771, 21.521], [3.081, 1.522, 23.104], [8.357, 9.339, 19.863], [1.33, 0.382, 23.522], [9.158, 9.129, 14.978], [4.829, 2.819, 23.489], [1.124, 7.232, 18.102], [1.34, 8.074, 23.468], [3.099, 8.024, 21.516], [-0.424, 1.523, 23.104], [8.244, 4.028, 19.856], [3.09, 6.776, 23.104], [9.697, 4.047, 14.896], [8.336, 8.072, 23.482], [3.282, 6.079, 18.83], [1.336, 5.635, 23.528], [1.324, 2.821, 23.471], [4.835, 9.436, 22.0], [-0.406, 8.308, 19.243], [8.332, 0.376, 23.529], [3.085, 0.051, 21.71], [4.84, 8.073, 23.479], [3.068, 3.838, 15.373], [2.942, 7.993, 19.388], [4.835, 4.186, 22.012], [0.016, 3.472, 17.567], [2.059, 7.829, 16.143], [3.116, 3.873, 17.466], [8.182, 0.02, 17.862], [4.827, 0.376, 23.527], [1.608, 2.475, 15.639], [8.597, 1.649, 16.536], [6.579, 1.522, 23.111], [1.872, 5.7, 16.1], [8.331, 9.436, 22.002], [8.415, 1.544, 19.189], [8.338, 5.629, 23.533], [3.089, 2.772, 21.523], [9.856, 9.584, 17.724], [3.087, 5.298, 21.72], [6.382, 2.074, 15.625], [6.154, 3.233, 17.547], [4.808, 8.796, 19.734], [1.232, 9.632, 15.441], [8.323, 2.82, 23.487], [6.577, 2.769, 21.526], [1.333, 9.44, 21.996], [1.007, 4.235, 19.816], [-0.418, 5.297, 21.719], [1.638, 5.101, 18.074], [1.368, 9.12, 19.929], [9.828, 3.054, 19.448], [6.275, 0.425, 16.727], [6.479, 5.841, 13.457], [3.914, 7.9, 15.536], [5.074, 9.946, 18.034], [5.107, 4.001, 19.836], [-0.421, 8.022, 21.519], [6.588, 6.776, 23.111], [6.53, 2.577, 19.44], [6.589, 8.021, 21.521], [7.802, 3.487, 12.43], [6.938, 0.912, 13.907], [8.734, 6.602, 14.584], [5.435, 0.945, 19.211], [8.768, 6.844, 19.124], [10.53, 6.101, 14.29], [-0.345, 2.564, 15.804], [7.77, 8.621, 12.9], [8.064, 4.834, 13.811], [2.942, 4.343, 13.389], [4.429, 1.35, 11.811], [7.134, 10.375, 12.374], [1.511, 7.463, 14.178], [8.86, 0.301, 11.595], [2.231, 0.62, 15.843], [6.606, 8.001, 9.632], [7.201, 3.816, 15.073], [4.474, 2.418, 15.215], [5.111, 6.746, 14.601], [4.71, 5.304, 15.725]]}, "run_times": ["melt and quench of 2 cells with the learned potential PET-MAD, 64 runs (164 atoms): 1,994 to 6,087 s each on 4 vCPUs (AMD EPYC, Intel Xeon).", "r²SCAN relaxation, 128 runs (164 atoms): 133 to 857 s each on 16 vCPUs (AMD EPYC, Intel Xeon).", "HSE06 single point, 4 runs (164 atoms): 592 to 781 s each on 16 vCPUs (AMD EPYC, Intel Xeon)."]}